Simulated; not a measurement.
{"film": "amorphous In–Ga–Zn oxide (In:Ga:Zn = 3:1:2)", "defect": "two H in an oxygen vacancy", "series": "Pairs of H in oxygen vacancies in amorphous In–Ga–Zn oxide (In:Ga:Zn = 3:1:2), from site to site", "method": "Plane-wave PAW DFT in our DFT code, at the one k-point (¼, ¼, ¼) and at the film's own fixed lattice. r²SCAN found the structures, with the middle of a smooth cutoff at 330 eV in the searches and then at 540 eV. HSE06, DD-PBE0 and HISS are single points at those structures, at 510 eV. DD-PBE0 has 1/ε∞ = 0.26 of exact exchange, by the film's calculated ε∞, and HISS is a double range-separated hybrid. An even number of electrons was relaxed without spin, and then tested for a lower magnetic state in r²SCAN, but in the hybrids only at saddles with a narrow gap. \"HSE06, relaxed\" is no single point, but has each structure converged again in HSE06. At each charge DFT relaxed starting structures about the site, and for a full shell that stayed there a learned potential proposed more. The lowest form at the site was taken, which needn't be the lowest in the cell. Where hops were searched, it then settled, step by step, into any lower minimum that it reaches with its electrons kept, either over less than 0.2 eV or, if that minimum is no hop away, by a way no higher than its lowest hop. Values are for the settled form unless they say otherwise. At charge 0 only forms with both H on metals were searched, and others may lie lower. At +2, which was searched less widely, the pair is H₂, or one H on metal with a hydroxyl near it. A formation energy has the Fermi level at the conduction edge, counts O from ½O₂ and H from ½H₂ at rest, and has Kumagai and Oba's correction for a charge's images. A level (q/q′) is the Fermi level at which those charges tie. Levels are counted from the same method's conduction edge in the perfect cell, with its atoms at rest, so a negative one is in the gap and a positive one in the band. That edge is at Γ, from a 2×2×2 mesh. Electrons that spread over more than a quarter of the atoms are the band's, and give no value. Atoms' shares and charges, lengths and harmonic wavenumbers are r²SCAN's. A free energy adds the ideal gas and three modes for each atom that comes or goes, and no other change in the film's vibrations or edges. To see whether the glass itself had relaxed, each full shell's form was undone, with any missing O put back in the best of up to 25 holes. A form one hop away wasn't, and may include such a gain. It's the end of one of the lowest few hops, and others may end lower. In, Ga and Zn count as bonded to O within 2.65, 2.35 and 2.5 Å, and to H within 2.45, 2.2 and 2.25. A bond to O is broken or made if it passes that by 0.15 Å on both sides. Coordinates are in Å from the O, the vacant site, the H or the middle of two H.", "film's_making": "The film is modelled by 7 cubic, periodic and stoichiometric cells of 168 atoms, with no surface and no hydrogen of their own. A learned potential cooled each from a melt, at 10 K/ps from 1,900 to 700 K, at no pressure. 1 more of this film's cells was dropped for beginning to crystallise. r²SCAN relaxed the cells to zero pressure, though a cube keeps a shear stress of about 1 GPa, and aged them: it put a vacancy (neutral, and +2) or a proton at each O, or a hydride beside each metal atom, relaxed, undid that and relaxed again, and kept any form that was over 0.04 eV lower with no O–O or metal–metal bond. A wider search can still find lower ones. A sputtered or ALD film isn't made so, and its structure may differ.", "known_errors": "At 34 sites r²SCAN's search was repeated with twice the effort and another seed. Of their 60 forms, 49 kept their energy within 0.05 eV. Seven came out lower, by up to 0.4 eV (about 30% of r²SCAN's gap), and four higher, by up to 0.75. Forms in five compositions were relaxed again in cells eight times as large, in r²SCAN at the lower cutoff and with no new search. Some bare vacancies then gave their electrons to the band, and fell by 0.4 to 1.5 eV (30% of r²SCAN's gap or more), so the small cell can hold forms that a film wouldn't. They were all three neutral ones whose filled level lay within 0.3 eV of the conduction edge, three of 13 from there to 0.7, and seven of nine at +1 within 0.6, but none of 13 deeper forms. With electrons kept at the defect, 39 levels moved by 0.05 eV (root mean square; 4% of that gap), and 81 formation energies by 0.06, but 20 others, in which more than five atoms move over 0.5 Å, by 0.18 (15%). At the same structures, 16 r²SCAN levels differed in VASP by 0.04 eV, and 40 formation energies by 0.07 (root mean squares; 3 and 5% of the gap). From each method's conduction edge, 29 levels lay on average 0.57 eV higher in r²SCAN than in the RPA with G₀W₀'s edge, and 0.40 higher in HSE06 (19 and 14% of G₀W₀'s gap). DD-PBE0's and HISS's differed from the RPA's by 2 and 5% of it (root mean squares), though their gaps are 17% wider.", "lab_check": "We found no measured thermodynamic level or formation energy of this defect in an amorphous film, so those and their trends with composition are unchecked. HSE06's gap of amorphous InGaZnO₄ is 21% under measured ones, and DD-PBE0's and HISS's are 8 to 9% over.", "cell": {"atoms": "In36 Ga12 Zn24 O96", "side_Å": 13.04, "film's_density_g/cm³": 6.19}, "site": "cell 3, site 135 (In2Ga), an O that was chosen at random, apart from its cell's others", "that_O_in_the_perfect_film": {"its_metals_(and_how_many_O_each_has)": "Ga at 1.80 Å (4 O), In at 2.07 Å (5 O), In at 2.24 Å (6 O)", "Bader_charge_e": -1.29, "electron's_potential_energy_over_the_mean_at_O_eV": 0.03, "atoms_within_3.5_Å_xyz": "O 0.00 0.00 0.00; Ga 0.58 -1.68 0.26; In 0.74 1.67 0.96; In -1.47 0.94 -1.40; O -0.33 2.57 -0.71; O 2.42 -1.60 0.15; O -2.78 0.89 0.42; O -0.19 -2.86 -0.97; O 0.42 -2.21 2.03; O -1.89 -0.93 -2.24; O 1.92 0.33 2.45; Ga -2.03 -2.46 -1.21; Zn 0.50 -0.80 3.36"}, "cell's_gap_eV": {"r²SCAN": 1.14, "HSE06": 2.22, "DD-PBE0": 3.0, "HISS": 3.11, "HSE06, relaxed": 2.29}, "calculated_static_permittivity_in_the_correction": 13.9, "charges": [{"charge": "+2", "starting_structures": "31, of which 1 went to another place or bonding", "hydrogen_is": "one H on metal and a hydroxyl", "hydrogen": [{"nearest_O_Å": 2.545, "its_metals": "Ga at 1.60 Å (3 O), In at 2.26 Å (4 O)", "other_H_Å": 1.984, "Bader_charge_e": -0.46}, {"nearest_O_Å": 0.966, "next_O_Å": 2.64, "between_those_O_Å": 2.99, "nearest_O's_metals": "In at 2.17 Å (6 O), In at 2.27 Å (5 O)", "other_H_Å": 1.984, "Bader_charge_e": 0.55}], "from_the_chosen_site_Å": 1.03, "film's_change": {"furthest_move": "Zn by 0.65 Å", "move_over_0.5_Å": "1 Zn and 2 O", "bonds_broken": "1 In–O and 2 Zn–O", "bonds_made": "1 Zn–O"}, "atoms_within_3.5_Å_xyz": "H 0.96 -0.03 -0.26; H -0.96 0.03 0.26; O -1.48 0.70 -0.19; Ga 1.50 -1.53 -0.20; In -0.51 1.14 -2.19; In 1.75 1.92 0.56; O 0.94 2.31 -1.31; O 1.37 -2.04 1.55; O -0.79 -0.81 -2.77; Ga -1.10 -2.30 -1.70; O -0.11 0.69 3.02; O 0.73 -2.71 -1.40; O -2.29 -2.17 -0.35; Zn 1.42 -0.65 2.87; Zn -2.02 0.86 2.49; In -3.39 -0.30 -0.34; O 2.80 0.55 1.91", "H's_wavenumbers_cm⁻¹": [3740, 1769, 826, 737, 652, 624], "formation_energy_eV": {"r²SCAN": 1.84, "HSE06": 1.9, "DD-PBE0": 2.58, "HISS": 2.64, "HSE06, relaxed": 1.97}, "of_which_the_images'_correction_in_r²SCAN_eV": 0.36, "to_add_for_a_free_energy_eV": {"for its O, against 0.2 bar of O₂": {"100 °C": -0.38}, "for its H, against 0.05 bar of H₂": {"100 °C": 0.75}, "note": "Those two gases can't be in equilibrium together. In H₂, water sets a far lower potential for O, which wasn't calculated."}}, {"charge": "+1", "starting_structures": "2, of which 1 trapped their charge elsewhere in the film and 1 gave electrons to the conduction band", "no_form": "r²SCAN found none here, and the hybrids weren't tried."}, {"charge": "0", "starting_structures": "38", "hydrogen_is": "two H on metals", "hydrogen": [{"nearest_O_Å": 2.611, "its_metals": "Ga at 1.59 Å (3 O), In at 2.29 Å (4 O)", "other_H_Å": 2.534, "Bader_charge_e": -0.44}, {"nearest_O_Å": 2.563, "its_metals": "In at 1.88 Å (5 O), In at 2.05 Å (4 O)", "other_H_Å": 2.534, "Bader_charge_e": -0.45}], "from_the_chosen_site_Å": 0.98, "film's_change": {"furthest_move": "O by 0.34 Å"}, "H's_wavenumbers_cm⁻¹": [1792, 1333, 960, 717, 638, 627], "formation_energy_eV": {"r²SCAN": 3.61, "HSE06": 3.44, "DD-PBE0": 3.44, "HISS": 3.57, "HSE06, relaxed": 3.44}, "a_lower_form_one_hop_away": {"hop": "from two H on metals to one H on metal and a hydroxyl", "barrier_in_r²SCAN_eV": 0.65, "formation_energy_eV": {"r²SCAN": 3.1, "HSE06": 2.79, "DD-PBE0": 2.79, "HISS": 2.99, "HSE06, relaxed": 2.78}}, "to_add_for_a_free_energy_eV": {"for its O, against 0.2 bar of O₂": {"100 °C": -0.38}, "for its H, against 0.05 bar of H₂": {"100 °C": 0.61, "250 °C": 0.85}, "note": "Those two gases can't be in equilibrium together. In H₂, water sets a far lower potential for O, which wasn't calculated."}}], "level_(+2/0)_from_the_conduction_edge_eV": {"r²SCAN": 0.89, "HSE06": 0.77, "DD-PBE0": 0.43, "HISS": 0.47, "HSE06, relaxed": 0.73}, "that_level_with_the_lower_forms_one_hop_away_eV": {"r²SCAN": 0.63, "HSE06": 0.45, "DD-PBE0": 0.11, "HISS": 0.18, "HSE06, relaxed": 0.4}, "stable_charge_at_the_conduction_edge,_before_any_hop": {"r²SCAN": "+2", "HSE06": "+2", "DD-PBE0": "+2", "HISS": "+2", "HSE06, relaxed": "+2"}, "those_methods_agree_on_it": true, "formation_energy_of_this_site's_vacancy_with_no_H,_before_any_settling_elsewhere,_by_charge_eV": {"+2": {"r²SCAN": 2.76, "HSE06": 2.81, "DD-PBE0": 3.51, "HISS": 3.62, "HSE06, relaxed": 2.89}, "0": {"r²SCAN": 3.38, "HSE06": 3.16, "DD-PBE0": 3.19, "HISS": 3.55, "HSE06, relaxed": 3.16}}, "energy_of_filling_it_from_H₂,_for_each_H,_with_electrons_at_the_conduction_edge_eV": {"from charge 0 to 0": {"r²SCAN": 0.11, "HSE06": 0.14, "DD-PBE0": 0.13, "HISS": 0.01, "HSE06, relaxed": 0.14}, "from charge +2 to 0": {"r²SCAN": 0.43, "HSE06": 0.31, "DD-PBE0": -0.03, "HISS": -0.03, "HSE06, relaxed": 0.27}}, "note_on_the_runs": "A run of rough relaxations has up to four, with the time of all and the steps of the longest.", "run_times": ["rough r²SCAN relaxations of a search, in our DFT code, 23 runs (168 to 169 atoms): 52 to 633 s each on 8 vCPUs (AMD EPYC).", "relaxations with a learned potential, and not DFT, 2 runs (169 atoms): 6 to 7 s each on one shared H100.", "r²SCAN relaxation and single point, in our DFT code, 3 runs (168 to 169 atoms): 253 to 272 s each on 8 vCPUs (AMD EPYC).", "single points in HSE06, DD-PBE0, HISS, with the search for lower states, in our DFT code, 3 runs (168 to 169 atoms): 40 to 74 s each on one H200.", "HSE06 relaxation and single point, in our DFT code, 3 runs (168 to 169 atoms): 24 to 31 s each on one H200.", "r²SCAN force constants by finite differences, in our DFT code, 3 runs (168 to 169 atoms): 254 to 606 s each on 8 vCPUs (AMD EPYC).", "the molecule O₂ in each method, in our DFT code (2 atoms): 46 s on one H200.", "the molecule H₂ in each method, in our DFT code (2 atoms): 46 s on one H200.", "single points in r²SCAN, HSE06, DD-PBE0, HISS, with the search for lower states, in our DFT code (168 atoms): 130 s on one H200.", "single points in HSE06, with the search for lower states, in our DFT code (168 atoms): 42 s on one H200."]}